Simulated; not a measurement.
{"formula": "NiGa2GeO6", "space_group": "C2/c", "property": "infrared spectrum", "method": {"name": "r²SCAN+U (U = 2.4 eV on Ni), from the harmonic vibrations at Γ and the Born charges, with those charges from Berry phases, and with the electronic permittivity in HSE06", "program": "dft", "known_error": "In our tests of r²SCAN on 200 measured infrared and Raman lines of 41 crystals, half of the frequencies were within 1.6% and nine in ten within 7%, soft ones worst, but no intensity was compared with a measurement; none of those tests was on a magnet."}, "notes": ["By symmetry, the optical modes are 14Ag + 16Bg, seen in Raman spectra alone; and 13Au + 14Bu, seen in infrared spectra alone.", "Only a few kinds of bond are examined in naming a mode's motion, so it may also stretch others.", "The lines are at their harmonic, transverse frequencies. Stability away from Γ wasn't calculated. Intensities are areas, averaged over directions and for a mole of the formula as it's written. A relative one has the largest as 100, and is null where symmetry forbids the line. Brackets give the direction of the field that is absorbed. Only the main shares of the kinetic energy are given.", "The remaining notes are on the crystal's structure and ground state.", "In our tests on oxides of divalent Mn or Ni, the gap in r²SCAN with a U was mostly too narrow, by up to 1.8 eV.", "r²SCAN+U can choose the wrong magnetic order, or give one to a crystal that really has none."], "caution": "Some of these results are doubtful; see the notes after them.", "structure": {"cell": {"a": 9.361, "b": 8.756, "c": 5.116, "beta": 98.01}, "sites": [["Ni", "4e", 0, 0.0858, 0.25], ["Ga", "8f", 0.1879, 0.4022, 0.2951], ["Ge", "4e", 0, 0.7361, 0.25], ["O", "8f", 0.106, 0.252, 0.082], ["O", "8f", 0.1136, 0.1006, 0.6285], ["O", "8f", 0.1284, 0.4129, 0.6298]], "relaxed_in": "r²SCAN+U (U = 2.4 eV on Ni)", "starting_structure": "a calculated one from the Alexandria database"}, "values": {"infrared_active_lines": 27, "strongest_line_cm-1": 413, "its_intensity_km_per_mol": 1081, "total_intensity_km_per_mol": 6289, "highest_polar_longitudinal_frequency_cm-1": 837, "lines": [{"frequency_cm-1": 119, "symmetry": "Bg", "relative_intensity": null, "raman_active": true, "kinetic_energy": "Ga 60%, Ge 21%"}, {"frequency_cm-1": 145, "symmetry": "Ag", "relative_intensity": null, "raman_active": true, "kinetic_energy": "Ga 84%"}, {"frequency_cm-1": 147, "symmetry": "Bu (⊥ b)", "relative_intensity": 4, "raman_active": false, "kinetic_energy": "Ga 51%, O 23%, Ni 19%"}, {"frequency_cm-1": 161, "symmetry": "Bg", "relative_intensity": null, "raman_active": true, "kinetic_energy": "Ni 44%, Ga 24%, O 17%"}, {"frequency_cm-1": 169, "symmetry": "Ag", "relative_intensity": null, "raman_active": true, "kinetic_energy": "Ga 50%, Ge 37%"}, {"frequency_cm-1": 174, "symmetry": "Bg", "relative_intensity": null, "raman_active": true, "kinetic_energy": "Ga 42%, Ge 33%, O 16%"}, {"frequency_cm-1": 175, "symmetry": "Bu (⊥ b)", "relative_intensity": 4, "raman_active": false, "kinetic_energy": "Ni 54%, Ga 19%"}, {"frequency_cm-1": 182, "symmetry": "Ag", "relative_intensity": null, "raman_active": true, "kinetic_energy": "Ga 45%, Ni 29%, O 20%"}, {"frequency_cm-1": 194, "symmetry": "Bg", "relative_intensity": null, "raman_active": true, "kinetic_energy": "O 54%, Ge 22%"}, {"frequency_cm-1": 195, "symmetry": "Au (∥ b)", "relative_intensity": 1, "raman_active": false, "kinetic_energy": "Ga 69%, Ni 21%"}, {"frequency_cm-1": 212, "symmetry": "Bg", "relative_intensity": null, "raman_active": true, "kinetic_energy": "Ni 45%, Ga 29%, Ge 17%"}, {"frequency_cm-1": 218, "symmetry": "Bu (⊥ b)", "relative_intensity": 34, "raman_active": false, "kinetic_energy": "O 63%, Ga 31%"}, {"frequency_cm-1": 227, "symmetry": "Bu (⊥ b)", "relative_intensity": 3, "raman_active": false, "kinetic_energy": "Ni 38%, Ga 30%, O 29%"}, {"frequency_cm-1": 249, "symmetry": "Au (∥ b)", "relative_intensity": 2, "raman_active": false, "kinetic_energy": "Ga 59%, Ge 22%, O 19%"}, {"frequency_cm-1": 255, "symmetry": "Au (∥ b)", "relative_intensity": 4, "raman_active": false, "kinetic_energy": "Ga 42%, O 27%, Ni 21%"}, {"frequency_cm-1": 266, "symmetry": "Ag", "relative_intensity": null, "raman_active": true, "kinetic_energy": "Ni 45%, O 34%, Ga 18%"}, {"frequency_cm-1": 271, "symmetry": "Bg", "relative_intensity": null, "raman_active": true, "kinetic_energy": "Ni 45%, Ga 43%"}, {"frequency_cm-1": 280, "symmetry": "Ag", "relative_intensity": null, "raman_active": true, "kinetic_energy": "O 36%, Ga 32%, Ge 30%"}, {"frequency_cm-1": 280, "symmetry": "Au (∥ b)", "relative_intensity": 7, "raman_active": false, "kinetic_energy": "O 66%, Ga 30%"}, {"frequency_cm-1": 288, "symmetry": "Bu (⊥ b)", "relative_intensity": 5, "raman_active": false, "kinetic_energy": "O 57%, Ge 25%"}, {"frequency_cm-1": 299, "symmetry": "Au (∥ b)", "relative_intensity": 3, "raman_active": false, "kinetic_energy": "O 32%, Ge 29%, Ni 20%"}, {"frequency_cm-1": 314, "symmetry": "Ag", "relative_intensity": null, "raman_active": true, "kinetic_energy": "O 43%, Ga 30%, Ni 20%"}, {"frequency_cm-1": 316, "symmetry": "Bu (⊥ b)", "relative_intensity": 2, "raman_active": false, "kinetic_energy": "Ge 57%, Ga 22%"}, {"frequency_cm-1": 319, "symmetry": "Bg", "relative_intensity": null, "raman_active": true, "kinetic_energy": "O 73%"}, {"frequency_cm-1": 338, "symmetry": "Bg", "relative_intensity": null, "raman_active": true, "kinetic_energy": "O 36%, Ge 30%, Ga 23%"}, {"frequency_cm-1": 351, "symmetry": "Au (∥ b)", "relative_intensity": 7, "raman_active": false, "kinetic_energy": "O 65%"}, {"frequency_cm-1": 368, "symmetry": "Bu (⊥ b)", "relative_intensity": 15, "raman_active": false, "kinetic_energy": "O 32%, Ge 28%, Ga 21%"}, {"frequency_cm-1": 378, "symmetry": "Bu (⊥ b)", "relative_intensity": 38, "raman_active": false, "kinetic_energy": "O 80%"}, {"frequency_cm-1": 386, "symmetry": "Bg", "relative_intensity": null, "raman_active": true, "kinetic_energy": "O 42%, Ge 23%, Ga 19%"}, {"frequency_cm-1": 390, "symmetry": "Ag", "relative_intensity": null, "raman_active": true, "kinetic_energy": "O 94%"}, {"frequency_cm-1": 411, "symmetry": "Bg", "relative_intensity": null, "raman_active": true, "kinetic_energy": "O 83%"}, {"frequency_cm-1": 413, "symmetry": "Au (∥ b)", "relative_intensity": 100, "raman_active": false, "kinetic_energy": "O 84%"}, {"frequency_cm-1": 438, "symmetry": "Ag", "relative_intensity": null, "raman_active": true, "kinetic_energy": "O 88%"}, {"frequency_cm-1": 450, "symmetry": "Au (∥ b)", "relative_intensity": 9, "raman_active": false, "kinetic_energy": "O 94%"}, {"frequency_cm-1": 450, "symmetry": "Bu (⊥ b)", "relative_intensity": 59, "raman_active": false, "kinetic_energy": "O 87%", "motion": "stretches Ge–O"}, {"frequency_cm-1": 463, "symmetry": "Bg", "relative_intensity": null, "raman_active": true, "kinetic_energy": "O 93%"}, {"frequency_cm-1": 466, "symmetry": "Ag", "relative_intensity": null, "raman_active": true, "kinetic_energy": "O 94%", "motion": "stretches Ge–O"}, {"frequency_cm-1": 506, "symmetry": "Bg", "relative_intensity": null, "raman_active": true, "kinetic_energy": "O 82%", "motion": "stretches Ge–O"}, {"frequency_cm-1": 508, "symmetry": "Bu (⊥ b)", "relative_intensity": 52, "raman_active": false, "kinetic_energy": "O 82%"}, {"frequency_cm-1": 513, "symmetry": "Ag", "relative_intensity": null, "raman_active": true, "kinetic_energy": "O 92%", "motion": "stretches Ge–O"}, {"frequency_cm-1": 525, "symmetry": "Au (∥ b)", "relative_intensity": 17, "raman_active": false, "kinetic_energy": "O 97%"}, {"frequency_cm-1": 562, "symmetry": "Bu (⊥ b)", "relative_intensity": 51, "raman_active": false, "kinetic_energy": "O 90%", "motion": "stretches Ga–O and Ge–O"}, {"frequency_cm-1": 604, "symmetry": "Bg", "relative_intensity": null, "raman_active": true, "kinetic_energy": "O 93%", "motion": "stretches Ge–O and Ga–O"}, {"frequency_cm-1": 617, "symmetry": "Bg", "relative_intensity": null, "raman_active": true, "kinetic_energy": "O 92%", "motion": "stretches Ga–O"}, {"frequency_cm-1": 628, "symmetry": "Ag", "relative_intensity": null, "raman_active": true, "kinetic_energy": "O 92%", "motion": "stretches Ga–O"}, {"frequency_cm-1": 629, "symmetry": "Bu (⊥ b)", "relative_intensity": 91, "raman_active": false, "kinetic_energy": "O 88%", "motion": "stretches Ga–O"}, {"frequency_cm-1": 639, "symmetry": "Ag", "relative_intensity": null, "raman_active": true, "kinetic_energy": "O 96%", "motion": "stretches Ga–O"}, {"frequency_cm-1": 642, "symmetry": "Au (∥ b)", "relative_intensity": 26, "raman_active": false, "kinetic_energy": "O 93%", "motion": "stretches Ga–O"}, {"frequency_cm-1": 663, "symmetry": "Au (∥ b)", "relative_intensity": 4, "raman_active": false, "kinetic_energy": "O 96%", "motion": "stretches Ge–O and Ga–O"}, {"frequency_cm-1": 666, "symmetry": "Bu (⊥ b)", "relative_intensity": 7, "raman_active": false, "kinetic_energy": "O 97%", "motion": "stretches Ga–O and Ge–O"}, {"frequency_cm-1": 675, "symmetry": "Ag", "relative_intensity": null, "raman_active": true, "kinetic_energy": "O 90%", "motion": "stretches Ga–O"}, {"frequency_cm-1": 684, "symmetry": "Bg", "relative_intensity": null, "raman_active": true, "kinetic_energy": "O 94%", "motion": "stretches Ga–O"}, {"frequency_cm-1": 700, "symmetry": "Au (∥ b)", "relative_intensity": 0, "raman_active": false, "kinetic_energy": "O 99%", "motion": "stretches Ga–O"}, {"frequency_cm-1": 775, "symmetry": "Bg", "relative_intensity": null, "raman_active": true, "kinetic_energy": "O 93%", "motion": "stretches Ga–O and Ge–O"}, {"frequency_cm-1": 785, "symmetry": "Bu (⊥ b)", "relative_intensity": 24, "raman_active": false, "kinetic_energy": "O 94%", "motion": "stretches Ga–O and Ge–O"}, {"frequency_cm-1": 793, "symmetry": "Au (∥ b)", "relative_intensity": 12, "raman_active": false, "kinetic_energy": "O 93%", "motion": "stretches Ga–O"}, {"frequency_cm-1": 796, "symmetry": "Ag", "relative_intensity": null, "raman_active": true, "kinetic_energy": "O 97%", "motion": "stretches Ga–O"}]}, "ground_state": {"method": "r²SCAN+U", "program": "dft", "energy_above_hull_meV_per_atom": 30, "magnetic_order": "antiferromagnetic"}, "notes_on_the_results": {"notes": ["Those differ slightly, which adds to the error of any difference between the runs, and can by itself fail a check.", "The field's k-mesh was a little too coarse. So HSE06's response is corrected by half of the change that PBEsol+U shows from that mesh to a converged one, since HSE06's electronic permittivity changed by about that share in our tests. Uncorrected, the mean electronic permittivity is 3.72. In our tests HSE06's electronic permittivity was 5% below the measured one in MnO, and 7 to 25% below PBEsol+U's in four oxides.", "The second strongest line, at 629 cm⁻¹, is 91% as strong as the strongest, so a small error could make them change places.", "The Born charges, as means over directions and each element's atoms, are 2.01 for Ni, 2.96 for Ga, 4.12 for Ge and −2.01 for O. A line's dipole needn't follow from the mean Born charges, since their principal values run from 1.58 to 2.33 for Ni and from −2.65 to −1.34 for O."]}, "run_times": {"this_property": ["r²SCAN+U finite-difference Γ-point phonons with their ground state (40 atoms, 45 k-points, spin-polarised): 10 min on 16 vCPUs (AMD EPYC).", "r²SCAN+U single point with Berry-phase polarisation, 31 runs (40 atoms, 72 k-points, spin-polarised): 30 s to 4.1 min each on 16 vCPUs, summing to 78 min.", "HSE06 single point (40 atoms, 12 k-points, spin-polarised): 32 s on 16 vCPUs (AMD EPYC).", "HSE06 DFPT permittivity and Born charges with their ground state (40 atoms, 12 k-points, spin-polarised): 55 min on 32 vCPUs (Intel Xeon).", "PBEsol+U single point (40 atoms, 24 k-points, spin-polarised): 22 s on 4 vCPUs (AMD EPYC).", "PBEsol+U single point (40 atoms, 96 k-points, spin-polarised): 14 s on 16 vCPUs (AMD EPYC).", "PBEsol+U single point with band energies, 3 runs (40 atoms, 96 k-points, spin-polarised): from 15 s (bands at 10 k-points) to 57 s (bands at 47 k-points) on 16 vCPUs, summing to 93 s.", "PBEsol+U DFPT permittivity and Born charges with their ground state (40 atoms, 12 k-points, spin-polarised): 3.5 min on 16 vCPUs (AMD EPYC).", "PBEsol+U DFPT permittivity and Born charges with their ground state (40 atoms, 45 k-points, further k-points of its own for the field's response, spin-polarised): 3.5 min on 16 vCPUs (Intel Xeon).", "Together these used 56 vCPU-hours."]}}